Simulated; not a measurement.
{"formula": "Rb2BaP2O6", "space_group": "C2/m", "property": "spin–orbit splittings at the band edges", "method": {"name": "r²SCAN with spin–orbit coupling", "program": "dft", "known_error": "In our tests on 11 semiconductors with no atom heavier than tellurium, r²SCAN's split-off energies were typically 5% under the measured ones (in Carrier and Wei, arXiv:cond-mat/0403409), while its gaps are usually too narrow, and its spin splittings have had only one test against measurement (Sakano et al., arXiv:1205.3005)."}, "notes": ["The bands, and so the gap, were made self-consistent with spin–orbit coupling, with no atom moved.", "The crystal has an inversion, which with time reversal keeps every level twofold, so no band's spins are split.", "Coordinates of k are in the reciprocal axes of the conventional cell.", "The remaining notes are on the crystal's structure and ground state.", "The gap in r²SCAN is typically 20 to 30% too narrow, by our tests."], "structure": {"cell": {"a": 10.731, "b": 6.114, "c": 7.239, "beta": 123.43}, "sites": [["Rb", "4i", 0.213, 0, 0.6946], ["Ba", "2a", 0, 0, 0], ["P", "4i", 0.4636, 0, 0.3257], ["O", "4i", 0.2924, 0, 0.1853], ["O", "8j", 0.0284, 0.2916, 0.2908]], "relaxed_in": "r²SCAN", "starting_structure": "a calculated one from the Alexandria database"}, "values": {"r²SCAN_gap_without_the_coupling_eV": 5.16, "r²SCAN_gap_with_the_coupling_eV": 5.16, "valence_top_at": "zone-boundary point k = (0, 0, 0.5)", "conduction_bottom_at": "Γ", "valence_spin_splitting_meV": 0, "valence_spin_splitting_coefficient_α_eV_Å": 0, "conduction_spin_splitting_meV": 0, "conduction_spin_splitting_coefficient_α_eV_Å": 0}, "ground_state": {"method": "r²SCAN", "program": "dft", "energy_above_hull_meV_per_atom": 31, "magnetic_order": "none"}, "notes_on_the_results": {"notes": ["Without the coupling, neither edge is a threefold level that lies clear of the other bands, so no split-off energy is given."]}, "run_times": {"this_property": ["r²SCAN+SOC single point with band energies (11 atoms, 48 k-points, with a search for the band edges over many further k-points): 9 s on 16 vCPUs (Intel Xeon)."]}}